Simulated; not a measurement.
{"formula": "LiLa2PuS5", "space_group": "Cmc2_1", "property": "magnetic ground state among collinear orders", "method": {"name": "r²SCAN", "program": "dft", "known_error": "On compounds of Ce, Yb and the actinides in our tests, it told rightly whether a magnet has a net moment or is an antiferromagnet in 29 of 41, and gave moments to 30 of 43 that have no magnetic order."}, "notes": ["The moments are spins alone, and a site's is that within a sphere whose radius is about 0.4 of its atom's shortest bond.", "The values with spin–orbit coupling rest on a further run, with no atom moved and the spins started along c. All the others leave it out. A small change in an actinide's spin doesn't show that the coupling matters little.", "A partly filled 5f shell has several states in r²SCAN, and a calculation can end in one that is up to 0.1 eV per atom above the lowest, with another gap and another ranking of the magnetic orders.", "The moments on plutonium are the spins alone, without the orbital moment, which opposes the spin and is usually as large or larger. The real moments on plutonium, and their order, may be quite different, or they may vanish. With five 5f electrons plutonium's real moment is about 1 μB at most, and with six it is zero, so a larger spin here doesn't mean a larger real moment.", "The fillings of the 5f orbitals in these states weren't compared, so some of the difference between them may not be a coupling of the spins.", "r²SCAN puts the filled 5f levels of plutonium too high and the empty ones too low, so the real gap may be much wider than r²SCAN's.", "The ground state's band edges weren't searched for again with spin–orbit coupling, so its gap with that may be too wide. The ground state's two gaps alone don't show whether spin–orbit coupling has inverted the bands.", "With spin–orbit coupling a gap in r²SCAN is usually too narrow, unless the bands are inverted, so it needn't be nearer the real one than the gap without."], "caution": "Some of these results are doubtful; see the notes after them.", "values": {"magnetic_order": "antiferromagnetic", "kind_of_order_is_decided_in_this_method": true, "net_moment_μB_per_formula_unit": 0.0, "site_moments_μB": {"Pu": [4.62, -4.62]}, "with_spin_orbit": {"sizes_of_spin_moments_μB": {"Pu": 4.42}}, "without_it_on_the_same_k_points": {"sizes_of_spin_moments_μB": {"Pu": 4.62}}, "list_of_orders": [{"order": "the ground state's order (spins opposed in all of the Pu–Pu pairs at 4.09 Å, half at 6.61 Å and half at 8.62 Å)", "energy_meV_per_magnetic_atom": -64}, {"order": "parallel spins", "energy_meV_per_magnetic_atom": 0}, {"order": "spins opposed in none of the Pu–Pu pairs at 4.09 Å, none at 6.61 Å and all at 8.62 Å", "energy_meV_per_magnetic_atom": 0.7}, {"order": "spins opposed in none of the Pu–Pu pairs at 4.09 Å, half at 6.61 Å and none at 8.62 Å", "energy_meV_per_magnetic_atom": 1.3}]}, "structure": {"cell": {"a": 4.078, "b": 16.753, "c": 12.085}, "sites": [["Li", "4a", 0, 0.0116, 0], ["La", "4a", 0, 0.378, 0.1835], ["La", "4a", 0, 0.3891, 0.7976], ["Pu", "4a", 0, 0.3041, 0.4815], ["S", "4a", 0, 0.0021, 0.1978], ["S", "4a", 0, 0.1371, 0.4822], ["S", "4a", 0, 0.1957, 0.1389], ["S", "4a", 0, 0.209, 0.8237], ["S", "4a", 0, 0.4565, 0.4146]], "relaxed_in": "r²SCAN", "starting_structure": "a calculated one from the Alexandria database"}, "ground_state": {"method": "r²SCAN", "program": "dft", "energy_above_hull_meV_per_atom": 35}, "notes_on_the_results": {"notes": ["By their coarse meshes of k-points, the list's energies can be several meV off.", "Spins are opposed in all of the Pu–Pu pairs at 4.08 Å. The spins form (110) layers 1.6 to 2.4 Å apart, two up and two down.", "This is the lowest state found from seven collinear starts. The list's distances and energies, per Pu, are from rougher runs with fewer k-points, on the structure relaxed from parallel spins. With the two compared states relaxed and with the full k-points, this state lies 71 meV per Pu below parallel spins. The list leaves out further states, from +1.9 up."]}}